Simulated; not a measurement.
{"formula": "Rb2CoTe2", "space_group": "Ibam", "property": "relaxed structure and formation energy", "method": {"name": "r²SCAN+rVV10", "program": "dft"}, "notes": ["A learned potential took the relaxation's first steps, and DFT finished it. No distortion of lower symmetry was looked for, except any that an order of spins or orbitals brings, so the crystal may be unstable against one.", "The values with spin–orbit coupling rest on a further run, with no atom moved and the spins started along c. All the others leave it out.", "The hull is built from a list of measured and predicted phases of these elements, in the same method. Most of those were relaxed by a learned potential and then loosely by DFT, which in a few left the potential's cell as it was.", "In our tests the cohesive energies of 22 transition metals missed by 0.4 eV per atom on average, and a compound carries its elements' errors in proportion.", "Our list of phases has no other structure of this formula, so none was compared.", "Without a U, the gap in r²SCAN+rVV10 of a compound with moments on an open d shell can be several times too narrow.", "r²SCAN+rVV10 can choose the wrong magnetic order, or give one to a crystal that really has none.", "r²SCAN puts the magnetic metals Cr, Fe and Co too low in energy beside many of their compounds, so this crystal's energy above the hull may be too high."], "values": {"formation_energy_eV_per_atom": -0.794, "energy_above_hull_meV_per_atom": 32, "cohesive_energy_eV_per_atom": 3.13, "band_gap_eV": 1.47, "gap_is_direct": true, "least_direct_gap_eV": 1.47, "density_g_per_cm3": 4.33, "volume_Å3_per_atom": 37.17, "magnetic_order": "antiferromagnetic", "kind_of_order_is_decided_in_this_method": true, "net_moment_μB_per_formula_unit": 0.0, "formation_energy_with_spin_orbit_eV_per_atom": -0.788, "band_gap_with_spin_orbit_eV": 1.45, "dimensions_of_bonding": 3, "is_polar": false, "nearest_neighbours_Å": {"Co–Te": 2.63, "Rb–Co": 3.64}, "neighbours": {"Rb": "2 Co at 3.64 Å, 6 Te at 3.66 to 3.84 Å and 2 Rb at 4.31 Å", "Co": "4 Te at 2.63 Å, 2 Co at 3.44 Å and 4 Rb at 3.64 Å [CoTe₄ tetrahedron, angles 98 to 118°]", "Te": "2 Co at 2.63 Å (82° apart) and 6 Rb at 3.66 to 3.84 Å"}, "lowest_mixture_of_other_formulas": [{"formula": "Rb2Te2", "space_group": "Pbam", "share_of_atoms": 0.8, "formation_energy_eV_per_atom": -1.033, "structure_is_from": "the Materials Project"}, {"formula": "Co", "share_of_atoms": 0.2}], "energy_above_that_mixture_meV_per_atom": 32}, "structure": {"cell": {"a": 7.477, "b": 14.438, "c": 6.886}, "sites": [["Rb", "8j", 0.1733, 0.3562, 0], ["Co", "4a", 0, 0, 0.25], ["Te", "8j", 0.1806, 0.1012, 0]], "relaxed_in": "r²SCAN+rVV10", "before_relaxation": {"source": "a calculated one from the Alexandria database", "space_group": "Ibam", "cell": {"a": 7.601, "b": 14.652, "c": 6.973}, "sites": [["Rb", "8j", 0.1781, 0.3567, 0], ["Co", "4a", 0, 0, 0.25], ["Te", "8j", 0.1761, 0.0986, 0]]}}, "notes_on_the_results": {"notes": ["Through its 4 Te, Co shares edges with 2 Co. That count leaves out Rb.", "The formation energy is relative to bcc Rb, ferromagnetic fcc Co (lower in r²SCAN+rVV10 than its usual form) and trigonal Te.", "The relaxed crystal is itself among the listed phases, one built by analogy with a form of Rb₂MnTe₂.", "The band gap is direct, at the zone-boundary point k = (0.5, 0, 0.5). The conduction bands are as low at the zone-boundary point k = (0.5, 0.5, 0.5), to within 0.01 eV. Here k is in the reciprocal axes of the conventional cell."], "on_the_method": {"known_error": "On compounds with a large volume per atom in our tests, it missed measured formation enthalpies by 0.06 eV per atom and volumes by 1.7% on average. Its competing phases and elements may have used any of our builds. Put on one zero, their energies agreed within 0.13 meV per atom in nine of ten, but about one magnetic run in fifty ended in another state."}}, "run_times": {"relaxation_and_ground_state": ["The learned potential PET-OMat, first guess at the structure, which DFT may not use (10 atoms): 8 s on 4 vCPUs (Intel Xeon).", "r²SCAN+rVV10 single point, 7 runs (10 atoms): from 5 s (48 k-points, light settings) to 29 s (48 k-points, spin-polarised, light settings) on 4 vCPUs, summing to 88 s.", "r²SCAN+rVV10 single point, 7 runs (spin-polarised): from 6 s (20 atoms, 24 k-points, light settings) to 50 s (20 atoms, 40 k-points, light settings) on 16 vCPUs, summing to 2.2 min.", "r²SCAN+rVV10 relaxation, 4 runs (10 atoms, spin-polarised): from 12 s (32 k-points, 5 steps) to 19 s (120 k-points, 2 steps) on 16 vCPUs, summing to 61 s.", "r²SCAN+rVV10 single point with band energies, 3 runs (10 atoms, 120 k-points, spin-polarised): from 29 s (bands at 22 k-points) to 41 s (bands at 61 k-points) on 16 vCPUs (Intel Xeon), summing to 1.7 min.", "r²SCAN+rVV10 single point with band energies (10 atoms, 16 k-points, bands at 10 k-points, spin-polarised): 33 s on 4 vCPUs (Intel Xeon).", "r²SCAN+rVV10+SOC single point with band energies (10 atoms, 16 k-points, bands at 10 k-points): 9 s on 16 vCPUs (AMD EPYC).", "Together these used 90 vCPU-minutes."]}}